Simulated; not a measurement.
{"formula": "AgPuO3", "space_group": "Pnma", "property": "magnetic ground state among collinear orders", "method": {"name": "r²SCAN+U (U = 1 eV on Pu)", "program": "dft", "known_error": "Our tests don't give its error for the magnetic order of a compound of Np or Pu, and it can choose the wrong order, or give one to a crystal that really has none."}, "notes": ["The moments are spins alone, and a site's is that within a sphere whose radius is about 0.4 of its atom's shortest bond.", "A label such as O1 counts that element's sites, in the structure's order.", "The values with spin–orbit coupling rest on a further run, with no atom moved and the spins started along c. All the others leave it out. A small change in an actinide's spin doesn't show that the coupling matters little.", "The moments on plutonium are the spins alone, without the orbital moment, which opposes the spin and is usually as large or larger. The real moments on plutonium, and their order, may be quite different, or they may vanish."], "caution": "Some of these results are doubtful; see the notes after them.", "structure": {"cell": {"a": 6.024, "b": 8.164, "c": 5.703}, "sites": [["Ag", "4c", 0.0022, 0.25, 0.4831], ["Pu", "4a", 0, 0, 0], ["O", "4c", 0.4879, 0.25, 0.6208], ["O", "8d", 0.2535, 0.5652, 0.7385]], "relaxed_in": "r²SCAN+U (U = 1 eV on Pu)", "starting_structure": "a calculated one from the Open Quantum Materials Database"}, "values": {"magnetic_order": "ferromagnetic", "kind_of_order_is_decided_in_this_method": true, "net_moment_μB_per_formula_unit": 3.0, "magnetisation_T": 0.5, "site_moments_μB": {"Pu": 2.8, "O1": -0.1, "O2": -0.09}, "with_spin_orbit": {"sizes_of_spin_moments_μB": {"Pu": 2.6}, "net_spin_moment_μB_per_formula_unit": 2.85}, "without_it_on_the_same_k_points": {"sizes_of_spin_moments_μB": {"Pu": 2.8}, "net_spin_moment_μB_per_formula_unit": 3.0}, "list_of_orders": [{"order": "parallel spins", "energy_meV_per_magnetic_atom": 0}, {"order": "spins opposed in none of the Pu–Pu pairs at 4.08 Å, 1/4 at 4.15 Å and half at 5.70 Å", "energy_meV_per_magnetic_atom": 5.2}, {"order": "spins opposed in none of the Pu–Pu pairs at 4.08 Å, half at 4.15 Å and all at 5.70 Å", "energy_meV_per_magnetic_atom": 8.8}, {"order": "spins opposed in none of the Pu–Pu pairs at 4.08 Å, half at 4.15 Å and none at 5.70 Å", "energy_meV_per_magnetic_atom": 9.6}, {"order": "spins opposed in all of the Pu–Pu pairs at 4.08 Å, all at 4.15 Å and none at 5.70 Å", "energy_meV_per_magnetic_atom": 27}]}, "ground_state": {"method": "r²SCAN+U", "program": "dft", "energy_above_hull_meV_per_atom": 140}, "notes_on_the_results": {"notes": ["By their coarse meshes of k-points, the list's energies can be several meV off.", "The crystal's relaxation moved far from the starting structure.", "The pairs that O bridges at over 140° are Pu–O–Pu at 4.08 Å (142°) and 4.15 Å (151°).", "This is the lowest state found from 18 collinear starts. The list's distances and energies, per Pu, are from rougher runs with fewer k-points, on the structure relaxed from parallel spins. With the two compared states relaxed and with the full k-points, the best other state of short period (spins opposed in none of the pairs at 4.08 Å, half at 4.15 Å and all at 5.70 Å) lies 7.9 meV per Pu higher. An order that turns over less often, as with two layers up and two down, or unevenly, as with one spin in four, lies closer to parallel spins, at +4.7 meV per Pu with the full k-points, but isn't counted as the best other state. The gap depends on the magnetic order: on the k-points of the final runs in r²SCAN+U, an order with opposed spins at +7.9 meV per Pu has a gap about 0.3 eV wider than the given order's. The list leaves out further states, from +9.8 up.", "The electrons with a U may settle in several states, and this is the lowest that a search found in this cell. An order of f orbitals can distort a crystal far more here than it really does."]}}